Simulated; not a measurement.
{"title": "Ligand's substitution by a radical, on α-cristobalite SiO₂(101) with 4.9 single silanols per nm²: first Sn(NMe₂)₄ binds at O–H and loses NMe₂ as HNMe₂; and in this step the radical OH replaces the grafted group's NMe₂, which leaves as a radical", "sort": "ligand's substitution by a radical", "process": "Steps of this sort occur in a plasma's half-cycle of atomic layer deposition. These molecules and this surface are one of many combinations that were calculated for comparison, and need not be a working process.", "equation": "O–Sn(NMe₂)₃* + OH → O–Sn(NMe₂)₂(OH)* + NMe₂", "notation": "A star marks what is bound to the surface. The atoms before a grafted atom count the surface's hydrogens that its ligands have taken, and it may be bonded to more. NMe₂ is dimethylamido.", "surface": "α-cristobalite SiO₂(101) with 4.9 single silanols per nm², carrying the product of O–H* + Sn(NMe₂)₄ → O–Sn(NMe₂)₃* + HNMe₂. Its Sn atom is bonded to one O of the face's own", "molecules": ["Sn(NMe₂)₄, tetrakis(dimethylamido)tin (TDMASn)", "OH, hydroxyl radical"], "series": [{"series": "on several surfaces: first Sn(NMe₂)₄ binds at X–H and loses NMe₂ as HNMe₂; and in this step the radical OH replaces the grafted group's NMe₂, which leaves as a radical", "what_changes": "the surface", "here": "α-cristobalite SiO₂(101) with 4.9 single silanols per nm²"}, {"series": "on α-cristobalite SiO₂(101) with 4.9 single silanols per nm²: first M(NMe₂)₄ binds at O–H and loses NMe₂ as HNMe₂; and in this step the radical OH replaces the grafted group's NMe₂, which leaves as a radical", "what_changes": "the central atom M", "here": "Sn"}, {"series": "on α-cristobalite SiO₂(101) with 4.9 single silanols per nm²: first Sn(NMe₂)₄ binds at O–H and loses NMe₂ as HNMe₂; and in this step the radical R replaces the grafted group's NMe₂, which leaves as a radical", "what_changes": "the radical R", "here": "OH"}], "method": {"slab": "The slab was cut from the bulk crystal, with two sheets of tetrahedra. Its lowest layers are held at the bulk's places, and their cut bonds are capped with H. Its top was annealed with the learned potential PET-MAD-S 1.6, and r²SCAN+rVV10 then chose among several forms. The cell has r²SCAN+rVV10's own lattice constants. For this record DFT relaxed all but the 40 held atoms of the slab's 139 (SnSi₃₂C₆H₃₃N₃O₆₄), in a periodic cell of 12.86 by 12.86 Å at 99° (1.63 nm²) that is 25 Å high.", "dft": "Plane-wave PAW DFT in our DFT code, with a cutoff of 540 eV (around which the plane waves fade out), the Γ point alone, Gaussian smearing of 0.01 eV and a dipole correction. Each gas is one molecule in a box, at the same cutoff. Structures were converged on r²SCAN+rVV10's own forces, to 0.03 eV/Å unless a doubt says otherwise, by our optimiser, in which a learned potential only chooses the next point. Each energy is then a single point with a search for lower electronic states, magnetic ones included. The values in HSE06-D3(BJ), rev-vdW-DF2, RPBE and ωB97M-V are such single points on r²SCAN+rVV10's structures, and not those methods' own minima or saddles. RPBE has no dispersion term, so can put a state that dispersion binds, as it does a large adsorbed molecule, far too high.", "search": "Paths were searched with the potential PET-MAD (PET-MAD-S 1.6, learned from r²SCAN without spin), with D3(BJ) added. From 3 choices of reacting atoms it relaxed 207 poses with the bonds half made, tried to climb from 21 of them to saddles, and drove the bonds from 20 other starts, and found 12 paths, repeats included. 2 of the lowest paths were then tried in DFT. The record gives one that runs downhill from the gas if there is one, and otherwise the lowest, preferring those without side reactions. Each saddle has a negative curvature in DFT, and was followed down on both sides. A lower path, or another reaction altogether, may exist. Any barrier between the gas and the path's start wasn't searched for in DFT.", "clusters": "A value “on a cluster” is the slab's in ωB97M-V, plus the named method's less ωB97M-V's on C2H12N3O2Sn, which is cut from each structure around the reacting atoms, with H on its 5 cut bonds. A gas is its own cluster. Those runs are our DFT code's, all-electron and scalar-relativistic, with the functionals in x2c-TZVPPall with added diffuse functions, and with no counterpoise correction. CCSD(T) is on restricted Hartree–Fock orbitals, with a frozen core and frozen natural orbitals, in x2c-TZVPPall, and MP2 adds the step to x2c-QZVPPall with diffuse functions, without extrapolating. Whatever the cluster leaves out, such as most of a molecule's binding by dispersion, stays the hybrid's. As a test of the cut, the change from r²SCAN+rVV10 to ωB97M-V in the barrier differs by 0.05 eV between cluster and slab, or 14% of that value.", "zero_point_terms": "They are harmonic, from the vibrations of 15 atoms at and around the reacting bonds, with all the others held. Each is for r²SCAN+rVV10's own states, and needn't suit a method whose value is between others."}, "known_errors": ["This sort of step hasn't been checked against measurements. Where 17 of our saddles' energies from the gas were set against experiments, mostly for small molecules on silicon and metals, r²SCAN+rVV10 was off by 0.38 eV on average (70% of their mean size), and too low in 16. On the same structures the error was 0.30 eV (55%) in rev-vdW-DF2, 0.28 eV (51%) in RPBE.", "In 97 random steps of this kind, searched with one potential, a second search with twice the tries found a path more than 0.1 eV lower, or one with no barrier, in 16, where barriers averaged 0.9 eV. Three slower ones hadn't ended, and neither search can find a mechanism that wasn't among its routes.", "On our structures, mostly of non-metals, VASP's single points repeated 133 of r²SCAN+rVV10's barriers to 0.008 eV on average (1% of their mean size), and 159 reaction energies to 0.012 eV (1%). A finer k-mesh moved such values by under 0.01 eV on average (under 1%), and by 0.17 eV at most.", "Energies are electronic ones, extrapolated to no smearing, with no zero-point, thermal or entropy terms and no spin–orbit coupling. They hold for this slab and coverage, and the slab's size wasn't varied for this case."], "doubts": ["Some of these results are doubtful; see the notes after them."], "reacting_bonds": {"site_and_mechanism": "at the grafted Sn", "bonds_to_form": ["Sn112–O140"], "bonds_to_break": ["Sn112–N132"]}, "outcome": "One saddle was found on the path. The path's largest rise is from the adsorbed complex to the products apart.", "values": [{"quantity": "barrier", "definition": "The energy of the saddle less that of the adsorbed complex. The path itself starts 0.12 eV above the latter, and no barrier between those two was calculated.", "eV": {"r²SCAN+rVV10": 0.34, "CCSD(T) on a cluster": 0.28, "HSE06-D3(BJ)": 0.27, "rev-vdW-DF2": 0.33, "RPBE": 0.12, "ωB97M-V": 0.28}, "agreement": "The slab's 4 methods with dispersion span 0.07 eV, or 21% of r²SCAN+rVV10's value.", "zero_point_term_to_add_eV": {"r²SCAN+rVV10": -0.02}}, {"quantity": "saddle's energy from the gas", "definition": "The energy of the saddle less that of the reactants apart. It's negative where the saddle lies below the gas's level.", "eV": {"r²SCAN+rVV10": -1.91, "CCSD(T) on a cluster": -1.64, "HSE06-D3(BJ)": -1.66, "rev-vdW-DF2": -1.83, "RPBE": -1.35, "ωB97M-V": -1.7}, "agreement": "The slab's 4 methods with dispersion agree on the sign, and span 0.25 eV, or 13% of r²SCAN+rVV10's value. RPBE, without dispersion, has the same sign as r²SCAN+rVV10.", "zero_point_term_to_add_eV": {"r²SCAN+rVV10": 0.08}}, {"quantity": "reverse barrier", "definition": "The energy of the saddle less that of the path's end.", "eV": {"r²SCAN+rVV10": 0.13, "CCSD(T) on a cluster": 0.16, "HSE06-D3(BJ)": 0.23, "rev-vdW-DF2": 0.2, "RPBE": 0.46, "ωB97M-V": 0.13}, "agreement": "The slab's 4 methods with dispersion span 0.10 eV, or 77% of r²SCAN+rVV10's value.", "zero_point_term_to_add_eV": {"r²SCAN+rVV10": 0.0}}, {"quantity": "largest rise", "definition": "Each method's own largest rise from one state to a later one, between the reactants and the products, among the states that it calculated. In r²SCAN+rVV10 it's from the adsorbed complex to the products apart.", "eV": {"r²SCAN+rVV10": 0.87, "CCSD(T) on a cluster": 0.77, "HSE06-D3(BJ)": 0.72, "rev-vdW-DF2": 0.77, "RPBE": 0.12, "ωB97M-V": 0.77}, "agreement": "The slab's 4 methods with dispersion span 0.15 eV, or 17% of r²SCAN+rVV10's value.", "zero_point_term_to_add_eV": {"r²SCAN+rVV10": -0.1}}, {"quantity": "adsorption energy, with the surface already a radical", "definition": "The energy of the adsorbed complex less that of the reactants apart. In that state the surface already has unpaired spins, so the gas isn't merely adsorbed. Only places near the reacting sites were searched.", "eV": {"r²SCAN+rVV10": -2.25, "CCSD(T) on a cluster": -1.92, "HSE06-D3(BJ)": -1.93, "rev-vdW-DF2": -2.17, "RPBE": -1.47, "ωB97M-V": -1.97}, "agreement": "The slab's 4 methods with dispersion agree on the sign, and span 0.32 eV, or 14% of r²SCAN+rVV10's value. RPBE, without dispersion, has the same sign as r²SCAN+rVV10.", "zero_point_term_to_add_eV": {"r²SCAN+rVV10": 0.1}}, {"quantity": "reaction energy", "definition": "The energy of the products apart less that of the reactants apart. It's negative where the step releases energy. The surface after was relaxed from this path's end, and may not be in its lowest form.", "eV": {"r²SCAN+rVV10": -1.37, "CCSD(T) on a cluster": -1.15, "HSE06-D3(BJ)": -1.22, "rev-vdW-DF2": -1.39, "RPBE": -1.69, "ωB97M-V": -1.2}, "agreement": "The slab's 4 methods with dispersion agree on the sign, and span 0.19 eV, or 14% of r²SCAN+rVV10's value. RPBE, without dispersion, has the same sign as r²SCAN+rVV10.", "zero_point_term_to_add_eV": {"r²SCAN+rVV10": 0.0}}, {"quantity": "reaction energy to the lowest product found", "definition": "The same equation's energy, to the lowest product of a separate search over sites and conformers, which a learned potential proposed and DFT relaxed. No path to that product was calculated. This case's series take this value. Its route or site, before it relaxed: at the grafted Sn. In it Sn112 is bonded to O98, O140, N132 and N123; O140 is bonded to H141 and Sn112.", "eV": {"r²SCAN+rVV10": -1.46, "HSE06-D3(BJ)": -1.3, "rev-vdW-DF2": -1.45, "RPBE": -1.75, "ωB97M-V": -1.32}, "agreement": "The slab's 4 methods with dispersion agree on the sign, and span 0.16 eV, or 11% of r²SCAN+rVV10's value. RPBE, without dispersion, has the same sign as r²SCAN+rVV10."}, {"quantity": "reaction energy before anything leaves", "definition": "The energy of the path's end less that of the reactants apart.", "eV": {"r²SCAN+rVV10": -2.04, "CCSD(T) on a cluster": -1.8, "HSE06-D3(BJ)": -1.89, "rev-vdW-DF2": -2.04, "RPBE": -1.81, "ωB97M-V": -1.83}, "agreement": "The slab's 4 methods with dispersion agree on the sign, and span 0.21 eV, or 10% of r²SCAN+rVV10's value. RPBE, without dispersion, has the same sign as r²SCAN+rVV10.", "zero_point_term_to_add_eV": {"r²SCAN+rVV10": 0.08}}, {"quantity": "desorption energy of what leaves", "definition": "The energy of the products apart less that of the path's end. It includes the surface's relaxation afterwards, and no barrier to it was searched for.", "eV": {"r²SCAN+rVV10": 0.66, "CCSD(T) on a cluster": 0.65, "HSE06-D3(BJ)": 0.67, "rev-vdW-DF2": 0.65, "RPBE": 0.12, "ωB97M-V": 0.63}, "agreement": "The slab's 4 methods with dispersion agree on the sign, and span 0.04 eV, or 6% of r²SCAN+rVV10's value. RPBE, without dispersion, has the same sign as r²SCAN+rVV10.", "zero_point_term_to_add_eV": {"r²SCAN+rVV10": -0.08}}], "rate_constants": {"about": "log₁₀ of rates in s⁻¹ over one saddle at one site, by harmonic transition-state theory. Each takes its method's energies, and r²SCAN+rVV10's quantum vibrations of the atoms that the zero-point terms cover, with those under 50 cm⁻¹ raised to that. The spread is that of the methods with dispersion. It isn't the whole error, since tunnelling, other paths, anharmonic motion and the other atoms' entropy are left out. None is given where a barrier is too low for the theory, or from a molecule that the method binds by under 3kT. They haven't been checked against measurements, and aren't rates of growth or etching.", "tables": [{"of": "From the adsorbed complex over the saddle. The molecule can desorb instead, so this doesn't rank gases by how readily they react. The products lie above this saddle, so the whole step can be far slower.", "rates": [{"celsius": 100, "log10_per_second": {"r²SCAN+rVV10": 8.2, "CCSD(T) on a cluster": 9.0, "HSE06-D3(BJ)": 9.1, "rev-vdW-DF2": 8.3, "RPBE": 11.2, "ωB97M-V": 9.1}, "spread_in_decades": 0.9}, {"celsius": 200, "log10_per_second": {"r²SCAN+rVV10": 9.1, "CCSD(T) on a cluster": 9.7, "HSE06-D3(BJ)": 9.8, "rev-vdW-DF2": 9.2, "RPBE": 11.5, "ωB97M-V": 9.8}, "spread_in_decades": 0.7}, {"celsius": 300, "log10_per_second": {"r²SCAN+rVV10": 9.7, "CCSD(T) on a cluster": 10.2, "HSE06-D3(BJ)": 10.3, "rev-vdW-DF2": 9.8, "RPBE": 11.7, "ωB97M-V": 10.3}, "spread_in_decades": 0.6}, {"celsius": 400, "log10_per_second": {"r²SCAN+rVV10": 10.2, "CCSD(T) on a cluster": 10.6, "HSE06-D3(BJ)": 10.6, "rev-vdW-DF2": 10.2, "RPBE": 11.8, "ωB97M-V": 10.6}, "spread_in_decades": 0.4}]}, {"of": "Backwards from the path's end over the saddle. The molecule can desorb instead, so this doesn't rank gases by how readily they react.", "rates": [{"celsius": 100, "log10_per_second": {"r²SCAN+rVV10": 10.1, "CCSD(T) on a cluster": 9.7, "HSE06-D3(BJ)": 8.7, "rev-vdW-DF2": 9.0, "RPBE": null, "ωB97M-V": 10.0}, "spread_in_decades": 1.4}, {"celsius": 200, "log10_per_second": {"r²SCAN+rVV10": 10.4, "CCSD(T) on a cluster": 10.1, "HSE06-D3(BJ)": 9.3, "rev-vdW-DF2": 9.6, "RPBE": null, "ωB97M-V": 10.4}, "spread_in_decades": 1.1}, {"celsius": 300, "log10_per_second": {"r²SCAN+rVV10": 10.7, "CCSD(T) on a cluster": 10.4, "HSE06-D3(BJ)": 9.8, "rev-vdW-DF2": 10.0, "RPBE": null, "ωB97M-V": 10.7}, "spread_in_decades": 0.9}, {"celsius": 400, "log10_per_second": {"r²SCAN+rVV10": 10.9, "CCSD(T) on a cluster": 10.7, "HSE06-D3(BJ)": 10.1, "rev-vdW-DF2": 10.3, "RPBE": null, "ωB97M-V": 10.9}, "spread_in_decades": 0.8}]}]}, "states": {"about": "All of these are r²SCAN+rVV10's, unless a key names another method. An atom's number is its place in the cell, and a bonded neighbour is any atom within about 1.3 times the sum of the covalent radii, which at a saddle can be a mere contact. Energies count from the surface before the step, with any arriving gas far away. An imaginary wavenumber is from DFT's curvature along a direction that the optimiser's model gave, so its size is a lower limit. Stiff vibrations are the harmonic ones above 1300 cm⁻¹, of the atoms around the reacting bonds alone. Atoms' moments are Hirshfeld's. A slab's gap and edges are those of the whole thin slab at its k-points, surface states and underside included, so they aren't the material's own. Where a molecule has no bound empty level, its LUMO is a state of its box. The dipole is the whole cell's, and is positive where its positive end is on top.", "in_order": [{"state": "the surface before the step", "is": "a minimum", "lengths_Å": {"Sn112–N132": 2.01}, "bonded_neighbours_Å": {"Sn112": "O98 1.95, N132 2.01, N123 2.04, N114 2.06", "N132": "C133 1.45, C131 1.45, Sn112 2.01"}, "bader_charges_e": {"Sn112": 2.22, "N132": -1.25}, "gap_eV": {"r²SCAN+rVV10": 3.51, "HSE06-D3(BJ)": 4.59}, "band_edges_from_the_vacuum_eV": {"r²SCAN+rVV10": {"highest_filled": -5.1, "lowest_empty": -1.59}, "HSE06-D3(BJ)": {"highest_filled": -5.77, "lowest_empty": -1.18}}, "dipole_e_Å": 0.83}, {"state": "the arriving gas", "is": "a molecule of HO", "stiff_vibrations_per_cm": [3717], "bonded_neighbours_Å": {"O140": "H141 0.97"}, "bader_charges_e": {"O140": -0.56}, "moments_muB": {"molecule": 1.0, "O140": 0.96}, "homo_lumo_gap_eV": {"r²SCAN+rVV10": 2.34, "HSE06-D3(BJ)": 4.1}}, {"state": "the adsorbed complex", "is": "a minimum off the path, the lowest that was found with the gas whole, which may lie at another site", "energy_eV": -2.25, "lengths_Å": {"O140–Sn112": 2.03, "H141–Sn112": 2.57}, "bonded_neighbours_Å": {"Sn112": "O98 2.01, O140 2.03, N123 2.07, N114 2.07, N132 2.22", "O140": "H141 0.96, Sn112 2.03", "H141": "O140 0.96"}, "bader_charges_e": {"Sn112": 2.35, "O140": -1.22, "H141": 0.55, "sum over the atoms from the gas": -0.67}, "moments_muB": {"cell": 1.0, "N132": 0.69}, "gap_eV": {"r²SCAN+rVV10": 1.53, "HSE06-D3(BJ)": 2.57}, "dipole_e_Å": 0.7}, {"state": "the path's start", "is": "a minimum", "energy_eV": -2.13, "lengths_Å": {"Sn112–O140": 2.0, "Sn112–N132": 2.32}}, {"state": "the saddle", "is": "a saddle", "energy_eV": -1.91, "lengths_Å": {"Sn112–O140": 1.96, "Sn112–N132": 3.15}, "angles_deg": {"N132–Sn112–O140": 63}, "imaginary_wavenumber_per_cm": 57, "bonded_neighbours_Å": {"Sn112": "O98 1.95, O140 1.96, N123 2.06, N114 2.06", "N132": "C131 1.43, C133 1.44", "O140": "H141 0.97, Sn112 1.96"}, "bader_charges_e": {"Sn112": 2.31, "N132": -0.86, "O140": -1.2}, "moments_muB": {"cell": 1.0, "N132": 0.71}, "gap_eV": {"r²SCAN+rVV10": 2.31, "HSE06-D3(BJ)": 3.41}, "dipole_e_Å": 0.67}, {"state": "the path's end", "is": "a minimum", "energy_eV": -2.04, "lengths_Å": {"Sn112–O140": 1.94, "Sn112–N132": 3.98}, "bonded_neighbours_Å": {"Sn112": "O140 1.94, O98 1.95, N123 2.04, N114 2.06", "N132": "C131 1.43, C133 1.43", "O140": "H141 0.99, Sn112 1.94"}, "bader_charges_e": {"Sn112": 2.3, "N132": -0.85, "O140": -1.25}, "moments_muB": {"cell": 1.0, "N132": 0.72}, "gap_eV": {"r²SCAN+rVV10": 2.61, "HSE06-D3(BJ)": 3.72}, "dipole_e_Å": 0.66}, {"state": "the surface after the step", "is": "a minimum", "lengths_Å": {"Sn112–O140": 1.96}, "stiff_vibrations_per_cm": [3817], "bonded_neighbours_Å": {"Sn112": "O98 1.95, O140 1.96, N123 2.04, N114 2.04", "O140": "H141 0.96, Sn112 1.96"}, "bader_charges_e": {"Sn112": 2.29, "O140": -1.21}, "gap_eV": {"r²SCAN+rVV10": 3.83, "HSE06-D3(BJ)": 4.89}, "band_edges_from_the_vacuum_eV": {"r²SCAN+rVV10": {"highest_filled": -5.94, "lowest_empty": -2.1}, "HSE06-D3(BJ)": {"highest_filled": -6.62, "lowest_empty": -1.73}}, "dipole_e_Å": 0.54}, {"state": "the leaving gas", "is": "a molecule of C₂H₆N", "bonded_neighbours_Å": {"N132": "C131 1.43, C133 1.43"}, "bader_charges_e": {"N132": -0.78}, "moments_muB": {"molecule": 1.0, "N132": 0.74}, "homo_lumo_gap_eV": {"r²SCAN+rVV10": 3.26, "HSE06-D3(BJ)": 4.39}}]}, "structures": {"about": "Positions in Å of the reacting groups and the atoms that hold them, with the vacuum along +z. The slab is periodic in its plane, so two bonded atoms may be printed a cell apart. The minima and saddles are r²SCAN+rVV10's.", "the path's start": "O98 1.16 11.26 13.93; Sn112 1.59 11.70 15.81; N114 2.17 13.68 16.10; N123 3.31 10.53 15.87; C131 -1.61 11.43 15.43; N132 -0.62 12.40 15.82; C133 -1.15 13.52 16.54; H134 -1.15 10.58 14.94; H135 -2.33 11.90 14.76; H136 -2.18 11.10 16.31; H137 -0.51 14.39 16.43; H138 -1.20 13.27 17.61; H139 -2.16 13.76 16.20; O140 0.91 10.83 17.47; H141 -0.03 10.92 17.64", "the saddle": "O98 1.13 11.28 13.91; Sn112 1.83 11.51 15.72; N114 2.16 13.52 16.02; N123 3.41 10.20 15.77; C131 -2.03 11.62 15.54; N132 -1.11 12.60 16.05; C133 -1.76 13.70 16.69; H134 -1.50 10.83 15.02; H135 -2.77 12.08 14.87; H136 -2.60 11.18 16.37; H137 -1.12 14.59 16.67; H138 -1.92 13.45 17.75; H139 -2.74 13.94 16.25; O140 0.72 10.71 17.13; H141 -0.08 11.24 17.17", "the path's end": "O98 1.23 11.37 13.80; Sn112 1.75 11.48 15.68; N114 2.09 13.48 16.02; N123 3.27 10.12 15.80; C131 -3.02 11.59 15.74; N132 -2.05 12.44 16.36; C133 -2.62 13.64 16.88; H134 -2.57 10.65 15.41; H135 -3.46 12.09 14.87; H136 -3.86 11.37 16.42; H137 -1.85 14.39 17.07; H138 -3.11 13.42 17.84; H139 -3.38 14.07 16.22; O140 0.23 10.92 16.76; H141 -0.55 11.53 16.64"}, "notes_on_the_results": {"doubts": ["In the adsorbed complex the surface's own atoms have moments of 1.0 μB in all, where they had almost none. So an electron has already passed, or a bond has opened, and any value that counts from that state isn't from the unreacted gas.", "At the saddle none of the step's own bonds is clearly forming or breaking: each is either well beyond a bond's length or little changed by the unstable mode, in which H141 moves most. So it's either a very loose saddle or that of another motion on the way, such as a group's turning. Values that rest on it are this path's, and a better path may lie lower."]}, "run_times": ["search for the lowest product with the learned potential PET-MAD and D3(BJ), 2 runs (141 to 149 atoms): 867 to 1,039 s each on 16 vCPUs (AMD EPYC).", "first guesses at the step's saddles with the learned potential PET-MAD and D3(BJ) (149 atoms): 558 s on 16 vCPUs (AMD EPYC).", "relaxations with a learned potential, and not DFT (139 atoms): 41 s on one shared H100.", "checks of the proposed structures with the learned potential PET-MAD and D3(BJ) (149 atoms): 77 s on 8 vCPUs (Intel Xeon).", "r²SCAN+rVV10 relaxation in our DFT code, with the learned potential PET-MAD choosing the steps, 13 runs (112 to 141 atoms): 32 to 1,308 s each on 16 vCPUs (AMD EPYC, Intel Xeon).", "r²SCAN+rVV10 single point in our DFT code, with a search for lower electronic states, 16 runs (112 to 141 atoms): 43 to 428 s each on 16 vCPUs (AMD EPYC, AMD EPYC 9755, AMD EPYC 9R45, Intel Xeon, Intel Xeon 6975P-C).", "r²SCAN+rVV10 relaxation of a molecule in our DFT code, with the learned potential PET-MAD choosing the steps (37 atoms): 37 s on 16 vCPUs (AMD EPYC).", "r²SCAN+rVV10 single point of a molecule in our DFT code, with a search for lower electronic states (37 atoms): 30 s on 16 vCPUs (AMD EPYC).", "search for the step's paths with the learned potential PET-MAD and D3(BJ) (141 atoms): 3,343 s on 16 vCPUs (Intel Xeon).", "r²SCAN+rVV10 relaxation of a molecule in our DFT code, with the learned potential PET-MAD choosing the steps, 2 runs (2 to 9 atoms): 30 to 128 s each on 8 vCPUs (AMD EPYC).", "r²SCAN+rVV10 single point of a molecule in our DFT code, with a search for lower electronic states, 2 runs (2 to 9 atoms): 20 to 34 s each on 8 vCPUs (AMD EPYC).", "r²SCAN+rVV10 search for saddles and their ends in our DFT code, with the learned potential PET-MAD choosing the steps (141 atoms): 2,099 s on 16 vCPUs (AMD EPYC).", "rev-vdW-DF2 single point in our DFT code, with a search for lower electronic states, 2 runs (132 to 139 atoms): 38 to 67 s each on 16 vCPUs (AMD EPYC, Intel Xeon).", "RPBE single point in our DFT code, with a search for lower electronic states, 2 runs (132 to 139 atoms): 41 to 79 s each on 16 vCPUs (Intel Xeon).", "HSE06-D3(BJ) single point in our DFT code, with a search for lower electronic states (132 atoms): 18 s on one H100.", "ωB97M-V single point in our DFT code, with a search for lower electronic states (132 atoms): 31 s on one H100.", "rev-vdW-DF2 single point of a molecule in our DFT code, with a search for lower electronic states, 2 runs (2 to 9 atoms): 20 to 73 s each on 8 vCPUs (AMD EPYC, Intel Xeon).", "RPBE single point of a molecule in our DFT code, with a search for lower electronic states, 2 runs (2 to 9 atoms): 9 to 46 s each on 8 vCPUs (AMD EPYC, Intel Xeon).", "HSE06-D3(BJ) single point of a molecule in our DFT code, with a search for lower electronic states, 2 runs (2 to 9 atoms): 11 to 58 s each on 8 vCPUs (AMD EPYC, Intel Xeon).", "ωB97M-V single point of a molecule in our DFT code, with a search for lower electronic states, 2 runs (2 to 9 atoms): 33 to 167 s each on 8 vCPUs (AMD EPYC, Intel Xeon).", "HSE06-D3(BJ) single point in our DFT code, with a search for lower electronic states (139 atoms): 21 s on one H200.", "ωB97M-V single point in our DFT code, with a search for lower electronic states (139 atoms): 33 s on one H200.", "rev-vdW-DF2 single points on 4 structures in our DFT code, with a search for lower electronic states (141 atoms): 485 s on 16 vCPUs (AMD EPYC 9755).", "RPBE single points on 4 structures in our DFT code, with a search for lower electronic states (141 atoms): 145 s on 16 vCPUs (AMD EPYC).", "HSE06-D3(BJ) single points on 4 structures in our DFT code, with a search for lower electronic states (141 atoms): 74 s on one H100.", "ωB97M-V single points on 4 structures in our DFT code, with a search for lower electronic states (141 atoms): 146 s on one H100.", "r²SCAN+rVV10 force constants by finite differences in our DFT code, 5 runs (132 to 141 atoms): 324 to 2,214 s each on 16 vCPUs (AMD EPYC, Intel Xeon).", "r²SCAN+rVV10 force constants by finite differences in our DFT code, 2 runs (2 to 9 atoms): 64 to 833 s each on 8 vCPUs (AMD EPYC, Intel Xeon).", "single points of a molecule or a capped cluster in HSE06-D3(BJ), ωB97M-V, r²SCAN+rVV10, in a triple-zeta basis, in our DFT code, 7 runs (2 to 20 atoms): 5 to 114 s each on 8 vCPUs (AMD EPYC, Intel Xeon).", "CCSD(T) of a molecule or a capped cluster in a triple-zeta basis, with MP2 in a quadruple-zeta one, in our DFT code, 4 runs (18 to 20 atoms): 101 to 673 s each on 16 vCPUs (AMD EPYC).", "CCSD(T) of a molecule or a capped cluster in a triple-zeta basis, with MP2 in a quadruple-zeta one, in our DFT code, 3 runs (2 to 11 atoms): 6 to 61 s each on 8 vCPUs (AMD EPYC, Intel Xeon)."]}